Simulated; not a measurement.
{"formula": "Ac2(CN2)S2", "space_group": "C2/m", "property": "electric field gradients and quadrupole couplings", "method": {"name": "r²SCAN", "program": "dft", "known_error": "In our tests on 74 crystals, 83 quadrupole couplings of various elements lay typically 10% from the measured ones, and within 25% four times in five, though small ones can be far off."}, "notes": ["The gradients are for atoms at rest. Vzz is the tensor's principal value of largest size. A coupling is the size of eQVzz/h, for the isotope's tabulated quadrupole moment Q (Stone, IAEA, INDC(NDS)-0833, 2021).", "We haven't compared a gradient at Ac with measurement, so the known error doesn't cover it.", "The values leave out spin–orbit coupling.", "The remaining notes are on the crystal's structure and ground state.", "The gap in r²SCAN is typically 20 to 30% too narrow, by our tests."], "structure": {"cell": {"a": 9.623, "b": 4.473, "c": 7.314, "beta": 97.7}, "sites": [["Ac", "4i", 0.3204, 0, 0.2505], ["C", "2a", 0, 0, 0], ["N", "4i", 0.1158, 0, 0.9464], ["S", "4i", 0.3675, 0, 0.6627]], "relaxed_in": "r²SCAN", "starting_structure": "a calculated one from the Alexandria database"}, "values": {"sites": {"Ac": {"Vzz_1e21_V_per_m2": -6.17, "asymmetry": 0.42}, "C": {"Vzz_1e21_V_per_m2": -4.24, "asymmetry": 0.01}, "N": {"Vzz_1e21_V_per_m2": 1.21, "asymmetry": 0.08, "Vzz_axis": "towards a neighbouring C", "isotope": "14N", "quadrupole_coupling_size_MHz": 0.599, "highest_NQR_line_MHz": 0.461}, "S": {"Vzz_1e21_V_per_m2": -0.47, "asymmetry": 0.03, "isotope": "33S", "quadrupole_coupling_size_MHz": 0.783, "highest_NQR_line_MHz": 0.392}}}, "ground_state": {"method": "r²SCAN", "program": "dft", "energy_above_hull_meV_per_atom": 0, "magnetic_order": "none"}, "notes_on_the_results": {"notes": ["By Löwdin's projections, N's p orbital along the axis of Vzz holds 1.31 electrons, and the two across it 1.38 each on average. These counts move charge from anions to cations, so they compare only between sites with like neighbours, and to about 0.03 electron. In our tests an imbalance of under 0.2 electron followed the gradient poorly."]}, "run_times": {"this_property": ["r²SCAN single point with electric field gradients (7 atoms, 240 k-points): 22 s on 4 vCPUs (Intel Xeon).", "r²SCAN single point (7 atoms, 240 k-points): 17 s on 4 vCPUs (Intel Xeon).", "Together these used 2.6 vCPU-minutes."]}}